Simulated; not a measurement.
{"formula": "Rb2Pd3US6", "space_group": "Fmmm", "property": "electronic permittivity and Born charges", "method": {"name": "HSE06 perturbation theory, with the ions held, on the structure from r²SCAN, in its magnetic order", "program": "dft", "known_error": "In our tests of HSE06 on 15 magnetic insulators, beside four in which it gave no value or didn't finish, the electronic permittivity was typically 6% from the measured one, and no crystal's mean error was much over 10%, except in two compounds of Eu, whose values were 20 and 51% too high."}, "notes": ["The structure's stability wasn't tested in HSE06.", "The values leave out spin–orbit coupling.", "The remaining notes are on the crystal's structure and ground state.", "A partly filled 5f shell has several states in r²SCAN, and a calculation can end in one that is up to 0.1 eV per atom above the lowest, with another gap and another ranking of the magnetic orders.", "The ground state's moments on uranium are the spins alone, without the orbital moments that spin–orbit coupling brings. The real moments on uranium, and their order, may be quite different, or they may vanish.", "r²SCAN puts the filled 5f levels of uranium too high and the empty ones too low, so the real gap may be much wider than r²SCAN's.", "r²SCAN can choose the wrong magnetic order, or give one to a crystal that really has none."], "caution": "Some of these results are doubtful; see the notes after them.", "structure": {"cell": {"a": 9.806, "b": 14.679, "c": 16.954}, "sites": [["Rb", "8f", 0.25, 0.25, 0.25], ["Rb", "8h", 0, 0.2022, 0], ["Pd", "8g", 0.3235, 0, 0], ["Pd", "16n", 0.1613, 0, 0.1582], ["U", "8i", 0, 0, 0.3326], ["S", "16m", 0, 0.109, 0.2006], ["S", "32p", 0.1922, 0.1099, 0.3992]], "relaxed_in": "r²SCAN", "starting_structure": "a measured one from the Crystallography Open Database"}, "values": {"electronic_permittivity": null, "refractive_index": null, "principal_refractive_indices": null, "birefringence": null, "reflectance_below_the_gap": null, "electronic_polarisability_Å3_per_formula_unit": null, "electronic_permittivity_tensor": null, "born_charges_e": null}, "ground_state": {"method": "r²SCAN", "program": "dft", "energy_above_hull_meV_per_atom": 0, "magnetic_order": "ferromagnetic", "kind_of_order_is_decided_in_this_method": false}, "notes_on_the_results": {"notes": ["The numbers that follow are only as calculated, and are too unsure to count as results. The response to a field didn't converge with the k-points of our usual mesh, and a run on a finer one gave no result.", "Electronic permittivity ε∞, with the ions held: 6.63 along a, 3.94 along b and 6.51 along c, with a mean of 5.69. Well below the gap and above the vibrations, the mean gives a refractive index of 2.386, and the birefringence is 0.589.", "Born charges in e, as means over directions, with their range over an element's sites: Rb +1.48 to +1.49, Pd +0.26 to +0.27, U +4.50, S −1.41 to −1.36.", "Where the gap without exact exchange is narrow or closed, as it is here, HSE06's electronic permittivity can be far off.", "The remaining notes are on the crystal's structure and ground state.", "The magnetic order is undecided, since the lowest states are too close to rank with confidence."]}, "run_times": {"this_property": ["HSE06 single point (24 atoms, 16 k-points, spin-polarised): 16 min on 16 vCPUs (Intel Xeon).", "HSE06 DFPT permittivity and Born charges with their ground state (24 atoms, 16 k-points, spin-polarised): 3.3 h on 32 vCPUs (Intel Xeon).", "PBEsol+U single point, 4 runs (24 atoms, 16 k-points, spin-polarised): from 61 s (light settings) to 1.9 min on 4 vCPUs (Intel Xeon), summing to 5.5 min.", "PBEsol+U single point (24 atoms, 72 k-points, spin-polarised): 42 s on 16 vCPUs (Intel Xeon).", "PBEsol+U search for the lowest filling of the orbitals, 2 runs (24 atoms, 4 k-points, spin-polarised, light settings): 28 s to 3.6 min each on 4 vCPUs (Intel Xeon).", "PBEsol+U single point with band energies, 3 runs (24 atoms, 72 k-points, spin-polarised): from 39 s (bands at 44 k-points) to 1.7 min (bands at 49 k-points) on 16 vCPUs, summing to 3.5 min.", "HSE06 DFPT permittivity and Born charges with their ground state, unfinished (24 atoms, 63 k-points, spin-polarised): 10 h on 32 vCPUs (Intel Xeon).", "Together these used 433 vCPU-hours."]}}